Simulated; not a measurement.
{"series": "Responses to fields and strains: GaN with n Zn on cation sites and n Si on cation sites, in a cell of 48 formula units, as a film at 0% strain", "what_changes": "the number n", "about": "These values are gathered from the members' own records, and the series may have further members that aren't given here. A pair of members is compared in the methods that have both. The methods disagree on it if two put it in opposite orders, each by more than any stated margin, and it's otherwise too close to tell if one is within that margin. Signs are counted likewise. A percentage is null where the mean size is within the margin. Agreement between methods doesn't show that they're right.", "quantities": [{"quantity": "the wurtzite phase's static permittivity along c", "methods_and_checks": ["DFT, for one domain at 0 K, from structures that the learned potential PET-MAD proposed. Each functional has its own relaxations. Against measurements, the static permittivity of stress-free cells in r²SCAN+rVV10 had errors of +0 to +1% (2 values) in GaN."], "members": [{"member": "n = 0 (Ga48N48)", "r²SCAN+rVV10": 10.54, "r²SCAN": 10.63, "PBEsol": 11.19, "LDA": 10.7}, {"member": "n = 4 (Ga40Zn4Si4N48)", "r²SCAN+rVV10": 10.88, "r²SCAN": 10.99, "PBEsol": 11.59, "LDA": 11.09}, {"member": "n = 8 (Ga32Zn8Si8N48)", "r²SCAN+rVV10": 10.88, "r²SCAN": 10.99, "PBEsol": 11.59, "LDA": 11.1}], "agreement": {"margin": 0.05, "all methods": {"on_each_member's_sign": {"agree": 3, "disagree": 0}, "on_each_pair's_order": {"agree": 2, "disagree": 0, "too_close_to_tell": 1}}, "r²SCAN against r²SCAN+rVV10": {"on_each_member's_sign": {"agree": 3, "disagree": 0}, "on_each_pair's_order": {"agree": 2, "disagree": 0, "too_close_to_tell": 1}, "mean_difference": 0.103, "mean_absolute_difference_as_percent_of_the_mean_size": 1.0, "mean_absolute_difference_in_changes_between_members_as_percent_of_their_mean_size": 5.9}, "PBEsol against r²SCAN+rVV10": {"on_each_member's_sign": {"agree": 3, "disagree": 0}, "on_each_pair's_order": {"agree": 2, "disagree": 0, "too_close_to_tell": 1}, "mean_difference": 0.69, "mean_absolute_difference_as_percent_of_the_mean_size": 6.4, "mean_absolute_difference_in_changes_between_members_as_percent_of_their_mean_size": 17.6}, "LDA against r²SCAN+rVV10": {"on_each_member's_sign": {"agree": 3, "disagree": 0}, "on_each_pair's_order": {"agree": 2, "disagree": 0, "too_close_to_tell": 1}, "mean_difference": 0.197, "mean_absolute_difference_as_percent_of_the_mean_size": 1.8, "mean_absolute_difference_in_changes_between_members_as_percent_of_their_mean_size": 17.6}}}, {"quantity": "the wurtzite phase's e33, in C/m²", "methods_and_checks": ["DFT, for one domain at 0 K, from structures that the learned potential PET-MAD proposed. Each functional has its own relaxations. This quantity wasn't checked against measurements in GaN."], "members": [{"member": "n = 0 (Ga48N48)", "r²SCAN+rVV10": 0.79, "r²SCAN": 0.73, "PBEsol": 0.75, "LDA": 0.81}, {"member": "n = 4 (Ga40Zn4Si4N48)", "r²SCAN+rVV10": 0.74, "r²SCAN": 0.67, "PBEsol": 0.71, "LDA": 0.78}, {"member": "n = 8 (Ga32Zn8Si8N48)", "r²SCAN+rVV10": 0.74, "r²SCAN": 0.67, "PBEsol": 0.72, "LDA": 0.79}], "agreement": {"margin": 0.015, "all methods": {"on_each_member's_sign": {"agree": 3, "disagree": 0}, "on_each_pair's_order": {"agree": 2, "disagree": 0, "too_close_to_tell": 1}}, "r²SCAN against r²SCAN+rVV10": {"on_each_member's_sign": {"agree": 3, "disagree": 0}, "on_each_pair's_order": {"agree": 2, "disagree": 0, "too_close_to_tell": 1}, "mean_difference": -0.0667, "mean_absolute_difference_as_percent_of_the_mean_size": 8.8, "mean_absolute_difference_in_changes_between_members_as_percent_of_their_mean_size": 20.0}, "PBEsol against r²SCAN+rVV10": {"on_each_member's_sign": {"agree": 3, "disagree": 0}, "on_each_pair's_order": {"agree": 2, "disagree": 0, "too_close_to_tell": 1}, "mean_difference": -0.03, "mean_absolute_difference_as_percent_of_the_mean_size": 4.0, "mean_absolute_difference_in_changes_between_members_as_percent_of_their_mean_size": 40.0}, "LDA against r²SCAN+rVV10": {"on_each_member's_sign": {"agree": 3, "disagree": 0}, "on_each_pair's_order": {"agree": 2, "disagree": 0, "too_close_to_tell": 1}, "mean_difference": 0.0367, "mean_absolute_difference_as_percent_of_the_mean_size": 4.8, "mean_absolute_difference_in_changes_between_members_as_percent_of_their_mean_size": 60.0}}}, {"quantity": "the wurtzite phase's d33 with its plane clamped, in pm/V", "methods_and_checks": ["DFT, for one domain at 0 K, from structures that the learned potential PET-MAD proposed. Each functional has its own relaxations. This quantity wasn't checked against measurements in GaN."], "members": [{"member": "n = 0 (Ga48N48)", "r²SCAN+rVV10": 1.96, "r²SCAN": 1.82, "PBEsol": 1.96, "LDA": 1.98}, {"member": "n = 4 (Ga40Zn4Si4N48)", "r²SCAN+rVV10": 1.88, "r²SCAN": 1.72, "PBEsol": 1.91, "LDA": 1.95}, {"member": "n = 8 (Ga32Zn8Si8N48)", "r²SCAN+rVV10": 1.88, "r²SCAN": 1.72, "PBEsol": 1.93, "LDA": 1.96}], "agreement": {"margin": 0.05, "all methods": {"on_each_member's_sign": {"agree": 3, "disagree": 0}, "on_each_pair's_order": {"agree": 0, "disagree": 0, "too_close_to_tell": 3}}, "r²SCAN against r²SCAN+rVV10": {"on_each_member's_sign": {"agree": 3, "disagree": 0}, "on_each_pair's_order": {"agree": 2, "disagree": 0, "too_close_to_tell": 1}, "mean_difference": -0.153, "mean_absolute_difference_as_percent_of_the_mean_size": 8.0, "mean_absolute_difference_in_changes_between_members_as_percent_of_their_mean_size": 25.0}, "PBEsol against r²SCAN+rVV10": {"on_each_member's_sign": {"agree": 3, "disagree": 0}, "on_each_pair's_order": {"agree": 0, "disagree": 0, "too_close_to_tell": 3}, "mean_difference": 0.0267, "mean_absolute_difference_as_percent_of_the_mean_size": 1.4, "mean_absolute_difference_in_changes_between_members_as_percent_of_their_mean_size": 62.5}, "LDA against r²SCAN+rVV10": {"on_each_member's_sign": {"agree": 3, "disagree": 0}, "on_each_pair's_order": {"agree": 0, "disagree": 0, "too_close_to_tell": 3}, "mean_difference": 0.0567, "mean_absolute_difference_as_percent_of_the_mean_size": 3.0, "mean_absolute_difference_in_changes_between_members_as_percent_of_their_mean_size": 75.0}}}, {"quantity": "the wurtzite phase's thickness coupling kt², in %", "methods_and_checks": ["DFT, for one domain at 0 K, from structures that the learned potential PET-MAD proposed. Each functional has its own relaxations. This quantity wasn't checked against measurements in GaN."], "members": [{"member": "n = 0 (Ga48N48)", "r²SCAN+rVV10": 1.6, "r²SCAN": 1.4, "PBEsol": 1.5, "LDA": 1.7}, {"member": "n = 4 (Ga40Zn4Si4N48)", "r²SCAN+rVV10": 1.4, "r²SCAN": 1.2, "PBEsol": 1.3, "LDA": 1.5}, {"member": "n = 8 (Ga32Zn8Si8N48)", "r²SCAN+rVV10": 1.4, "r²SCAN": 1.2, "PBEsol": 1.3, "LDA": 1.5}], "agreement": {"margin": 0.15, "all methods": {"on_each_member's_sign": {"agree": 3, "disagree": 0}, "on_each_pair's_order": {"agree": 2, "disagree": 0, "too_close_to_tell": 1}}, "r²SCAN against r²SCAN+rVV10": {"on_each_member's_sign": {"agree": 3, "disagree": 0}, "on_each_pair's_order": {"agree": 2, "disagree": 0, "too_close_to_tell": 1}, "mean_difference": -0.2, "mean_absolute_difference_as_percent_of_the_mean_size": 13.6, "mean_absolute_difference_in_changes_between_members_as_percent_of_their_mean_size": null}, "PBEsol against r²SCAN+rVV10": {"on_each_member's_sign": {"agree": 3, "disagree": 0}, "on_each_pair's_order": {"agree": 2, "disagree": 0, "too_close_to_tell": 1}, "mean_difference": -0.1, "mean_absolute_difference_as_percent_of_the_mean_size": 6.8, "mean_absolute_difference_in_changes_between_members_as_percent_of_their_mean_size": null}, "LDA against r²SCAN+rVV10": {"on_each_member's_sign": {"agree": 3, "disagree": 0}, "on_each_pair's_order": {"agree": 2, "disagree": 0, "too_close_to_tell": 1}, "mean_difference": 0.1, "mean_absolute_difference_as_percent_of_the_mean_size": 6.8, "mean_absolute_difference_in_changes_between_members_as_percent_of_their_mean_size": null}}}, {"quantity": "the wurtzite phase's C33, in GPa", "methods_and_checks": ["DFT, for one domain at 0 K, from structures that the learned potential PET-MAD proposed. Each functional has its own relaxations. Against measurements, the stiffness of stress-free cells in r²SCAN+rVV10 had errors of −2 to +5% (5 values) in GaN."], "members": [{"member": "n = 0 (Ga48N48)", "r²SCAN+rVV10": 404.0, "r²SCAN": 399.0, "PBEsol": 382.0, "LDA": 409.0}, {"member": "n = 4 (Ga40Zn4Si4N48)", "r²SCAN+rVV10": 395.0, "r²SCAN": 390.0, "PBEsol": 373.0, "LDA": 400.0}, {"member": "n = 8 (Ga32Zn8Si8N48)", "r²SCAN+rVV10": 395.0, "r²SCAN": 389.0, "PBEsol": 374.0, "LDA": 402.0}], "agreement": {"margin": 1.5, "all methods": {"on_each_member's_sign": {"agree": 3, "disagree": 0}, "on_each_pair's_order": {"agree": 2, "disagree": 0, "too_close_to_tell": 1}}, "r²SCAN against r²SCAN+rVV10": {"on_each_member's_sign": {"agree": 3, "disagree": 0}, "on_each_pair's_order": {"agree": 2, "disagree": 0, "too_close_to_tell": 1}, "mean_difference": -5.33, "mean_absolute_difference_as_percent_of_the_mean_size": 1.3, "mean_absolute_difference_in_changes_between_members_as_percent_of_their_mean_size": 11.1}, "PBEsol against r²SCAN+rVV10": {"on_each_member's_sign": {"agree": 3, "disagree": 0}, "on_each_pair's_order": {"agree": 2, "disagree": 0, "too_close_to_tell": 1}, "mean_difference": -21.7, "mean_absolute_difference_as_percent_of_the_mean_size": 5.4, "mean_absolute_difference_in_changes_between_members_as_percent_of_their_mean_size": 11.1}, "LDA against r²SCAN+rVV10": {"on_each_member's_sign": {"agree": 3, "disagree": 0}, "on_each_pair's_order": {"agree": 2, "disagree": 0, "too_close_to_tell": 1}, "mean_difference": 5.67, "mean_absolute_difference_as_percent_of_the_mean_size": 1.4, "mean_absolute_difference_in_changes_between_members_as_percent_of_their_mean_size": 22.2}}}]}